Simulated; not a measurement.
{"formula": "Zr", "space_group": "P6/mmm", "property": "dilute substitutional solute", "of": {"solute": "Al"}, "method": {"name": "r²SCAN supercell, relaxed in a fixed cell and corrected for its strain", "program": "dft", "known_error": "In pure non-magnetic metals, plain r²SCAN missed 22 measured heats of solution by 0.13 eV on average and up to 0.5, 32 changes of volume by 0.6 Å³ and up to 3.8, with transition metals' the worst, and 18 bindings with a vacancy by 0.07 eV and up to 0.2, and all three heats at saturation were 0.3 to 0.7 eV too high."}, "notes": ["One atom of Al took the place of one of Zr in a supercell of 48 atoms that repeats every 10.1 Å, and the atoms were relaxed in the fixed cell. Each of two unlike sites was calculated.", "An element's sites are numbered in the order in which the structure lists them."], "values": {"replaces": "Zr", "site": ["Zr", "1a", 0, 0, 0], "heat_of_solution_from_its_element_eV": -0.59, "heat_of_solution_at_saturation_eV": 0.64, "change_of_volume_Å3_per_solute_atom": -10.3, "strongest_binding_with_a_neighbouring_vacancy_that_is_not_rare_eV": 0.29}, "structure": {"cell": {"a": 5.039, "c": 3.157}, "sites": [["Zr", "1a", 0, 0, 0], ["Zr", "2d", "1/3", "2/3", 0.5]], "relaxed_in": "r²SCAN", "starting_structure": "a calculated one from the Materials Cloud three-dimensional crystals database, as copied in the data set Massive Atomic Diversity"}, "ground_state": {"method": "r²SCAN", "program": "dft", "energy_above_hull_meV_per_atom": 0, "magnetic_order": "none"}, "notes_on_the_results": {"notes": ["Its heat of solution on Zr1 is −0.59 eV, counted from fcc Al (space group Fm-3m), so dissolving it gives off heat. The heat would be −0.47 eV on Zr2. At saturation the heat on Zr1 is 0.64 eV, with a chemical potential, counted from the element at 0 K, of −1.24 eV for Al, in equilibrium with elemental Zr and solid Zr₃Al from the Materials Project. The higher the heat at saturation, the less dissolves.", "With the Al on Zr1, relaxing moves the nearest atoms: 14 Zr by 0.03 Å inwards. The Al stays on the site, and as nearest neighbours has 14 Zr at 3.11 to 3.28 Å. By the cell's stress and the host's bulk modulus, each atom of Al would shrink the crystal by 10.3 Å³, or 45% of a mean atom's volume. For the fixed cell's strain, 0.02 eV has been taken off its energy there. This state has no moments, and no run started with one on the solute.", "On Zr2 the Al would change the volume by −5.8 Å³, and has 11 Zr at 2.88 to 3.27 Å.", "Its binding energy with a vacancy of Zr2 at 3.31 Å is 0.29 eV, so they attract. There the Al, which is on Zr1, moves 0.10 Å away from the empty site. With other neighbours it is −0.16 eV for Zr1 at 3.16 Å. Each is counted from the solute and the vacancy in cells of their own, with every cell corrected for its strain. A lone vacancy takes 1.83 eV on Zr2 and 3.28 eV on Zr1. A kind that takes over 0.3 eV more than the cheapest is rare, and its binding doesn't count.", "No site between the atoms was calculated. Each cell was relaxed again after the Al, or a lone vacancy's neighbour, had been pushed 0.3 Å off its place, so that no symmetry could hold it. That gained no more than 0.02 eV. A lower form may still have been missed. Zero-point motion and the entropy of vibrations are left out."]}, "run_times": {"this_property": ["Choice of a supercell: 3 s on 16 vCPUs (AMD EPYC).", "r²SCAN single point (3 atoms, 2,880 k-points): 9 s on 4 vCPUs (AMD EPYC).", "r²SCAN single point (47 atoms, 3×3×3 k-mesh, spin-polarised): 95 s on 16 vCPUs (AMD EPYC).", "r²SCAN single point, 2 runs (3 atoms, 2,880 k-points): 8 to 9 s each on 4 vCPUs (AMD EPYC).", "r²SCAN single point, 11 runs: from 38 s (48 atoms, 3×3×3 k-mesh, spin-polarised) to 2.2 min (47 atoms, 180 k-points) on 16 vCPUs (AMD EPYC), summing to 13 min.", "r²SCAN relaxation in a fixed cell, 17 runs (3×3×3 k-mesh): from 21 s (48 atoms, 4 steps) to 2.1 min (47 atoms, 7 steps) on 16 vCPUs (AMD EPYC), summing to 17 min.", "r²SCAN relaxation in a fixed cell (47 atoms, 3×3×3 k-mesh, 10 steps): 79 s on 16 vCPUs (AMD EPYC).", "Together these used 8.8 vCPU-hours.", "Its runs, timed or not, include those on the perfect crystal, but not any shared ones behind its elements' energies and its competing phases."]}}